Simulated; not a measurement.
{"formula": "KCoVS3", "space_group": "P2_1/m", "property": "electric field gradients and quadrupole couplings", "method": {"name": "r²SCAN", "program": "dft", "known_error": "In our tests on 74 crystals, none a known magnet or with a U, 83 quadrupole couplings lay typically 10% from the measured ones, but small ones can be far off, and in four salts with nearly degenerate d orbitals Fe's Mössbauer splittings were mostly 1.6 to 3 times too large."}, "notes": ["The gradients are for atoms at rest. Vzz is the tensor's principal value of largest size. A coupling is the size of eQVzz/h, for the isotope's tabulated quadrupole moment Q (Stone, IAEA, INDC(NDS)-0833, 2021). A site's number counts its element's sites in the structure's order.", "The gradients are those of the magnetic state, whose order, uneven filling of the orbitals or slight distortion can give a site a gradient or an asymmetry that the structure's symmetry forbids. Where it makes a site's atoms differ, the largest is given. An NQR line leaves out the hyperfine field of that order, which would split it.", "The remaining notes are on the crystal's structure and ground state.", "r²SCAN can give a metal moments that are too large, or that the real one lacks, and can choose the wrong order.", "r²SCAN puts the magnetic metals Cr, Fe and Co too low in energy beside many of their compounds, so this crystal's energy above the hull may be too high."], "caution": "Some of these results are doubtful; see the notes after them.", "values": {"sites": {"K": {"Vzz_1e21_V_per_m2": -1.93, "asymmetry": 0.45, "isotope": "39K", "quadrupole_coupling_size_MHz": 2.82, "highest_NQR_line_MHz": 1.46}, "Co": {"Vzz_1e21_V_per_m2": -1.99, "asymmetry": 0.97, "isotope": "59Co", "quadrupole_coupling_size_MHz": 20.2, "highest_NQR_line_MHz": 3.9}, "V": {"Vzz_1e21_V_per_m2": -6.33, "asymmetry": 0.02, "Vzz_axis": "along c", "isotope": "51V", "quadrupole_coupling_size_MHz": 7.96, "highest_NQR_line_MHz": 1.71}, "S1": {"Vzz_1e21_V_per_m2": -2.12, "asymmetry": 0.14, "isotope": "33S", "quadrupole_coupling_size_MHz": 3.56, "highest_NQR_line_MHz": 1.79}, "S2": {"Vzz_1e21_V_per_m2": -3.47, "asymmetry": 0.17, "isotope": "33S", "quadrupole_coupling_size_MHz": 5.82, "highest_NQR_line_MHz": 2.93}, "S3": {"Vzz_1e21_V_per_m2": -3.04, "asymmetry": 0.42, "isotope": "33S", "quadrupole_coupling_size_MHz": 5.09, "highest_NQR_line_MHz": 2.62}}}, "structure": {"cell": {"a": 8.215, "b": 3.512, "c": 9.103, "beta": 114.49}, "sites": [["K", "2e", 0.2383, 0.25, 0.2557], ["Co", "2e", 0.0833, 0.25, 0.6073], ["V", "2e", 0.6891, 0.25, 0.1613], ["S", "2e", 0.1205, 0.25, 0.862], ["S", "2e", 0.5291, 0.25, 0.866], ["S", "2e", 0.7758, 0.25, 0.449]], "relaxed_in": "r²SCAN", "starting_structure": "a calculated one from the Alexandria database"}, "ground_state": {"method": "r²SCAN", "program": "dft", "energy_above_hull_meV_per_atom": 43, "magnetic_order": "ferrimagnetic", "kind_of_order_is_decided_in_this_method": false}, "notes_on_the_results": {"notes": ["By Löwdin's projections, V's d orbitals hold 3.69 electrons, and dxy + dx²−y² − (dxz + dyz)/2 − dz² is −0.45, with z along the axis of Vzz. These counts move charge from anions to cations, so they compare only between sites with like neighbours, and to about 0.03 electron. A positive imbalance makes Vzz more positive, but uneven p orbitals, which aren't counted, often outweigh it.", "At K, Co, S1, S2 and S3, a coarser mesh of k-points may change the gradient by up to a quarter, or by 0.04 × 10²¹ V/m² where it is small.", "Where the asymmetry is near 1, Vzz's sign and axis say little.", "The remaining notes are on the crystal's structure and ground state.", "The magnetic order is undecided, since the lowest states are too close to rank with confidence.", "The ground state's bands, in r²SCAN, touch or overlap only slightly, and that functional can close a real gap."]}, "run_times": {"this_property": ["r²SCAN single point with electric field gradients, 2 runs (12 atoms, spin-polarised): 85 s (378 k-points) and 92 s (756 k-points) on 16 vCPUs (Intel Xeon).", "r²SCAN single point (12 atoms, 420 k-points, spin-polarised): 1.8 min on 16 vCPUs (Intel Xeon).", "Together these used 76 vCPU-minutes."]}}